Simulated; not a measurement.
{"series": "Hf(CH3)2Cp2* → Hf(CH3)Cp2* + CH3* (Cp is cyclopentadienyl, C5H5), on the clean faces of conductors", "what_changes": "the face", "about": "These values are gathered from the members' own records, and the series may have further members that aren't given here. A pair of members is compared in the methods that have both. The methods disagree on it if two put it in opposite orders, each by more than any stated margin, and it's otherwise too close to tell if one is within that margin. Signs are counted likewise. A percentage is null where the mean size is within the margin. Agreement between methods doesn't show that they're right.", "quantities": [{"quantity": "the reaction's energy, in eV", "methods_and_checks": ["Plane-wave PAW DFT. rev-vdW-DF2 made the structures and vibrations, from starts that learned potentials proposed, and r²SCAN+rVV10, optB88-vdW and RPBE are single points on those structures. optB88-vdW is close kin to rev-vdW-DF2, so their agreement shows little, and RPBE has no dispersion, so it binds large fragments too weakly. A star marks what is adsorbed. Each fragment is alone in its cell on a clean face, where a film that grows is crowded and rough. Energies are electronic, with no zero-point energy unless they say so. Against 9 binding energies of H, O and small molecules on Ru, Rh and Ir, derived from measurements, the mean absolute error was 0.33 eV (29% of the mean size) in rev-vdW-DF2, 0.49 (43%) in r²SCAN+rVV10, 0.33 (29%) in optB88-vdW and 0.29 (25%) in RPBE. In rev-vdW-DF2, all of them were too strong. RPBE's error is mostly that of NH₃ and two alkanes, which it binds too weakly or not at all. In rev-vdW-DF2, 7 differences between them of over 0.2 eV (0.61 on average) were 25% off, and 100% had the right sign. So rev-vdW-DF2 missed our pass mark (0.2 eV and 25%, with differences under 50% off and 85% right in sign). Trends between faces are barely tested. No measured case had a halogen, a precursor or a large ligand, or was on Mo or a compound. In all 26 whole reactions that were checked against tabulated enthalpies (of metal halides, carbonyls and RuO₄), all four methods put the way from the gaseous precursor to the film too far uphill, by a mean 1.6 to 1.9 eV a molecule (47% to 57% of the mean size). Their spread doesn't show this error, and how it's shared among the steps is unknown."], "members": [{"member": "HfN(100)", "note": "Hf(CH3)2Cp2* is taken as it lands from the gas, with no full bond from its Hf to the slab. A form with one may be much lower, and may be the one in which it lands on another face. ", "r²SCAN+rVV10": -1.09, "optB88-vdW": -0.81, "RPBE": 0.09}, {"member": "HfSi(210)", "note": "Hf(CH3)2Cp2* is taken as it lands from the gas, with no full bond from its Hf to the slab. A form with one may be much lower, and may be the one in which it lands on another face.", "rev-vdW-DF2": -0.34, "r²SCAN+rVV10": -0.27, "optB88-vdW": -0.12, "RPBE": 0.73}]}, {"quantity": "the barrier, as the rise from the reactants to the highest of them, the top and the products, in eV"}]}